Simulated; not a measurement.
{"material": "amorphous Si₂N₂O", "defect": "Si in place of O", "method": "These results are calculated by density functional theory, in the hybrid HSE06 unless a key names another functional. The film is modelled by 6 periodic cells, with no surface, which were chosen from 32 for a low energy, a wide gap and few dangling bonds. First the learned potential PET-MAD-S 1.6 quenched 1 from the melt at about 60 K/ps, with springs to keep hot anions from pairing; learned NEP potentials quenched 5 from the melt at about 4 K/ps and a chosen density, with springs against gas molecules, and the learned PET-MAD-S 1.6 annealed those. r²SCAN then aged each by keeping whichever of over 100 local disturbances lowered it, and r²SCAN+rVV10 relaxed it to zero stress. Plain r²SCAN then relaxed its atoms once more. Each site is a random O atom of a cell. The film only relaxes about the defect, and isn't melted or annealed with it, so an impurity that was there during growth may be bonded otherwise. Our plane-wave PAW DFT code relaxed each charge at fixed volume and spin, first in r²SCAN (500 eV) from distorted starts and from the neighbouring charges' structures, and then in HSE06 (450 eV) from the best of those, at the k-point (¼, ¼, ¼), with Γ too for the band edges. Spin–orbit coupling and zero-point motion are left out. Charged cells have Kumagai and Oba's correction, and vertical levels that of Gake et al., both in our own code, with the film's dielectric constants from perturbation theory in r²SCAN, at Γ in one to three of its cells.", "known_error": "In our tests, mostly on vacancies, H and main-group guests in oxides and nitrides, a site's thermodynamic level in HSE06 moved by 0.05 eV in VASP at the same structures (root mean square), by 0.2 in a cell four times as large, and by 0.2 with 60% more starts, which moved a mean of six sites by 0.1. Most hardly moved, and a few by 1 eV or more. Those starts moved HSE06's vertical levels by 0.4 eV, and formation energies in both HSE06 and r²SCAN by 0.2, apart from two sites in Si₃N₄. Where we compared them, HSE06's gaps of such cells lay from about 1.5 eV under measured ones (SiO₂ and AlN) to about 1 over (Nb₂O₅), so whether a level near an edge is in a real film's gap isn't settled.", "check_against_measurements": "We found no measured level of an identified defect in an amorphous nitride. In HSE06, eleven vertical levels in amorphous oxides were 0.9 eV from measured absorption, photoemission and detrapping energies (root mean square), which misses our bar of 0.6, though an absorption also has the attraction that these leave out. The error in a change was 1.2 eV, against 2.1 for predicting none. HSE06's thermodynamic levels in two silicate glasses failed against redox potentials in melts: under 80% of pairs were in order, and changes were worse than predicting none. A melt compensates each charge and these cells don't, and the errors follow the defect's charge, by about 1 eV for each unit.", "warnings": [], "definitions": "A level is the Fermi level at which two relaxed charges are equal in energy, whatever barrier lies between them. A vertical level keeps the atoms of its first charge, and has no attraction between electron and hole. Each method's edges are its own highest filled and lowest empty levels of the same cell with nothing added. They can be tail states, and they and the film's own traps can lie on the miscoordinated atoms that a fast quench leaves. U is the level at which a charge gains an electron less that at which it loses one. It is given only at sites where every carrier is on or beside the defect, so its mean needn't be the difference of the mean levels. A carrier counts as spread if under about half of it lies in a sphere of 15 atoms' volume. So small a cell can't hold a shallow, hydrogen-like state. A state with no unpaired electron is spin-restricted. Each method has its own state of each charge, which is the lowest that it found, except that one with a spread carrier has to be 0.7 eV lower to count, and one with a carrier trapped elsewhere 0.5 eV. Charges that weren't tried can be lower, as the film itself can trap further carriers. A bond is any contact within 0.45 Å of the covalent radii's sum that no third atom bridges at over 80°. Formation energies have the Fermi level at the method's own valence edge, and exchange atoms with Si and O₂ molecules. They leave out what the glass itself gained, where undoing the defect shows a gain. An atom's spin or share is that in its Voronoi cell.", "charges_tried": ["+2", "+1", "0", "−1", "−2"], "site": "5 of 6", "place_angstrom": [2.27, 8.54, 9.3], "bonds_of_the_O_that_was_there_in_r2scan": "Si at 1.60, Si at 1.63 Å", "the_host_cells_atoms_by_number_of_bonds_in_r2scan": {"N": {"2": 1, "3": 41, "4": 2}, "O": {"2": 22}, "Si": {"4": 43, "5": 1}}, "structure_before_relaxing_made_from_the_r2scan_host": {"lattice_angstrom": [[11.337, 0.254, -0.166], [0.25, 10.984, -0.148], [-0.163, -0.148, 10.613]], "positions_angstrom": {"N1": [8.77, 9.13, 2.86], "N2": [8.17, 6.69, 4.06], "N3": [2.21, 6.44, 2.21], "N4": [10.74, 3.15, 1.56], "N5": [10.92, 9.67, 0.27], "N6": [0.51, 2.91, 10.1], "N7": [9.17, 7.46, 9.51], "N8": [11.46, 5.09, 3.51], "N9": [9.17, 4.62, 10.14], "N10": [5.64, 9.97, 2.73], "N11": [2.77, 4.83, 10.33], "N12": [8.68, 7.69, 6.68], "N13": [3.48, 1.18, 2.65], "N14": [6.34, 8.63, 5.38], "N15": [10.79, 10.63, 2.88], "N16": [7.32, 0.22, 6.13], "N17": [9.13, 4.55, 5.44], "N18": [8.39, 0.29, 0.86], "N19": [7.36, 4.24, 8.06], "N20": [2.13, 9.41, 2.17], "N21": [6.39, 2.25, 1.66], "N22": [6.63, 4.73, 0.22], "N23": [3.69, 10.61, 0.24], "N24": [2.83, 3.4, 8.26], "N25": [6.66, 5.74, 5.85], "N26": [4.66, 9.15, 8.93], "N27": [-0.02, 8.02, 7.86], "N28": [7.24, 9.33, 8.19], "N29": [7.6, 2.59, 5.81], "N30": [10.2, 1.32, 5.37], "N31": [10.31, 1.21, 9.96], "N32": [4.44, 4.2, 2.03], "N33": [9.78, 2.94, 7.61], "N34": [3.45, 2.3, 0.21], "N35": [5.73, 0.41, 10.11], "N36": [-0.3, 5.66, 1.09], "N37": [4.19, 8.08, 0.94], "N38": [4.15, 10.43, 4.59], "N39": [1.0, 0.55, 1.45], "N40": [5.65, 1.64, 4.31], "N41": [7.08, 4.03, 3.27], "N42": [8.21, 1.09, 3.54], "N43": [3.41, 0.74, 8.56], "N44": [2.04, 3.66, 2.07], "O45": [8.64, 6.83, 1.38], "O46": [0.62, 1.98, 3.82], "O47": [2.84, 9.79, 6.75], "O48": [6.75, 6.8, 8.35], "O49": [4.02, 7.91, 3.65], "O50": [6.67, 9.06, 0.22], "O51": [5.06, 2.29, 6.97], "O52": [0.52, 1.46, 7.72], "O53": [2.73, 1.44, 6.12], "O54": [5.36, 10.58, 6.89], "O55": [0.43, 7.13, 10.02], "O56": [11.25, 7.84, 2.88], "O57": [0.29, 3.57, 5.98], "O58": [11.05, 6.5, 5.73], "O59": [10.46, 8.98, 5.14], "O60": [1.41, 10.69, 4.75], "O61": [4.72, 5.31, 7.98], "O62": [9.66, 9.9, 8.8], "O63": [2.25, 6.2, 8.05], "O64": [7.69, 2.3, 9.94], "O65": [6.42, 7.59, 2.35], "Si66": [3.5, 2.73, 1.89], "Si67": [10.39, 7.86, 6.36], "Si68": [8.01, 7.57, 2.63], "Si69": [0.58, 3.35, 2.93], "Si70": [7.11, 1.43, 0.35], "Si71": [10.76, 5.04, 5.11], "Si72": [2.3, 3.22, 9.9], "Si73": [8.93, 10.81, 2.35], "Si74": [6.29, 5.47, 7.53], "Si75": [9.74, 10.73, 10.17], "Si76": [7.59, 3.95, 9.79], "Si77": [2.58, -0.01, 1.77], "Si78": [4.69, 0.44, 3.59], "Si79": [3.08, 7.94, 2.29], "Si80": [6.16, 4.05, 1.64], "Si81": [10.33, 8.99, 3.55], "Si82": [6.17, 1.63, 5.98], "Si83": [8.44, 3.68, 6.85], "Si84": [0.15, 1.75, 0.7], "Si85": [1.32, 7.36, 8.69], "Si86": [10.75, 4.36, 0.34], "Si87": [8.49, 1.17, 5.27], "Si88": [0.49, 6.15, 2.53], "Si89": [9.52, 6.41, 0.11], "Si90": [6.78, 9.85, 6.6], "Si91": [10.94, 2.48, 6.42], "Si92": [6.19, 9.74, 9.46], "Si93": [2.82, 10.85, 5.51], "Si94": [10.83, 2.22, 8.73], "Si95": [7.42, 7.27, 5.51], "Si96": [6.92, 2.29, 3.3], "Si97": [4.01, 0.77, 10.15], "Si98": [7.69, 5.04, 4.53], "Si99": [-0.05, 0.58, 4.32], "Si100": [3.54, 8.89, 10.19], "Si101": [3.5, 2.04, 7.45], "Si102": [8.02, 7.8, 8.29], "Si103": [5.09, 9.05, 4.19], "Si104": [0.59, 9.96, 1.65], "Si105": [10.56, 8.5, 9.36], "Si106": [3.0, 5.06, 1.48], "Si107": [4.04, 10.19, 7.76], "Si108": [3.27, 5.05, 8.63], "Si109": [5.71, 8.76, 1.49], "Si110": [2.27, 8.54, 9.3]}}, "gap_in_hse06_ev": 4.71, "gap_in_r2scan_ev": 3.81, "levels": [{"charges": "+2/+1", "above_valence_edge_in_hse06_ev": 0.66, "below_conduction_edge_in_hse06_ev": 4.05, "above_valence_edge_in_r2scan_ev": 0.07, "notes_on_hse06": ["Here a carrier lies mainly on the film's atoms beyond the defect's first neighbours at charge +2 and +1, in a trap that the film has anyway or that the defect made."]}, {"charges": "+1/0", "above_valence_edge_in_hse06_ev": 1.76, "below_conduction_edge_in_hse06_ev": 2.95, "above_valence_edge_in_r2scan_ev": 1.27, "notes_on_hse06": ["Here a carrier lies mainly on the film's atoms beyond the defect's first neighbours at charge +1, in a trap that the film has anyway or that the defect made."]}, {"charges": "0/−1", "above_valence_edge_in_hse06_ev": 3.19, "below_conduction_edge_in_hse06_ev": 1.52, "above_valence_edge_in_r2scan_ev": 2.5}, {"charges": "−1/−2", "above_valence_edge_in_hse06_ev": 3.36, "below_conduction_edge_in_hse06_ev": 1.35, "above_valence_edge_in_r2scan_ev": 2.67}], "vertical_levels": [{"from_charge": "0", "to_charge": "+1", "above_valence_edge_in_hse06_ev": 0.08, "below_conduction_edge_in_hse06_ev": 4.63}, {"from_charge": "0", "to_charge": "−1", "above_valence_edge_in_hse06_ev": 4.65, "below_conduction_edge_in_hse06_ev": 0.06}, {"from_charge": "−1", "to_charge": "0", "above_valence_edge_in_hse06_ev": 1.94, "below_conduction_edge_in_hse06_ev": 2.77}, {"from_charge": "−1", "to_charge": "−2", "above_valence_edge_in_hse06_ev": 4.75, "below_conduction_edge_in_hse06_ev": -0.04, "notes_on_hse06": ["Here it lies within the conduction band."]}, {"from_charge": "−2", "to_charge": "−1", "above_valence_edge_in_hse06_ev": 1.66, "below_conduction_edge_in_hse06_ev": 3.05}], "u_by_charge_in_hse06_ev": {"−1": 0.17}, "states_in_hse06": [{"charge": "+2", "unpaired_electrons": 0, "carriers": "some trapped elsewhere in the film", "lowest_of_the_charges_tried_at_fermi_levels": "below 0.66 eV", "formation_energy_in_r2scan_ev": 7.17, "correction_included_in_hse06_ev": 1.51, "bonds_of_the_added_Si": "O at 1.58, N at 1.63, Si at 2.24 Å", "new_bonds_between_anions": ["N27–Si110 at 1.63 Å", "O55–Si110 at 1.58 Å"], "trapped_pairs": [{"what": "a pair of electrons", "mainly_on": [{"atom": "Si85", "share": 0.55, "from_the_added_atom_angstrom": 2.9, "bonds": "O at 1.64, N at 1.83 Å"}]}], "other_minima": [{"uncorrected_energy_over_this_in_hse06_ev": 0.53, "unpaired_electrons": 0, "carriers": "on or beside the defect"}], "unpaired_electrons_tried_in_either_method": [0, 2], "starts": {"HSE06": 3, "r²SCAN": 14}, "largest_force_ev_per_angstrom": 0.023, "relaxed_positions_of_atoms_that_moved_over_0.15_angstrom": {"N5": [10.76, 9.85, 0.43], "N7": [9.29, 7.54, 9.48], "N8": [11.42, 5.1, 3.36], "N18": [8.31, 0.4, 0.95], "N27": [0.36, 7.52, 7.45], "N36": [-0.16, 5.81, 0.87], "O48": [6.89, 6.73, 8.41], "O55": [2.16, 8.31, 9.57], "O57": [0.27, 3.52, 5.83], "O58": [10.98, 6.41, 5.49], "O61": [4.86, 5.28, 8.04], "O62": [9.46, 10.14, 8.92], "O63": [2.43, 6.04, 7.83], "Si67": [10.37, 7.75, 6.16], "Si71": [10.69, 4.93, 4.91], "Si75": [9.63, 11.02, 10.28], "Si85": [0.83, 5.77, 7.72], "Si86": [10.85, 4.44, 0.24], "Si105": [10.29, 8.9, 9.59], "Si108": [3.41, 4.99, 8.62], "Si110": [0.89, 8.51, 8.64]}}, {"charge": "+1", "unpaired_electrons": 1, "carriers": "some trapped elsewhere in the film", "lowest_of_the_charges_tried_at_fermi_levels": "above 0.66 eV and below 1.76 eV", "formation_energy_in_r2scan_ev": 7.23, "correction_included_in_hse06_ev": 0.53, "bonds_of_the_added_Si": "O at 1.66, N at 1.72, Si at 2.23 Å", "new_bonds_between_anions": ["N27–Si110 at 1.72 Å", "O55–Si110 at 1.65 Å"], "atoms_with_most_spin": [{"atom": "Si110", "spin": 0.54}, {"atom": "Si105", "spin": 0.14, "from_the_added_atom_angstrom": 2.2, "bonds": "O at 1.68, N at 1.72, N at 1.72, Si at 2.23 Å"}], "trapped_pairs": [{"what": "a pair of electrons", "mainly_on": [{"atom": "Si85", "share": 0.43, "from_the_added_atom_angstrom": 2.9, "bonds": "O at 1.64, N at 1.78 Å"}, {"atom": "N22", "share": 0.15, "from_the_added_atom_angstrom": 7.3, "bonds": "Si at 1.64, Si at 1.65 Å"}]}], "other_minima": [{"uncorrected_energy_over_this_in_hse06_ev": 0.99, "unpaired_electrons": 1, "carriers": "on or beside the defect"}], "unpaired_electrons_tried_in_either_method": [1, 3], "starts": {"HSE06": 2, "r²SCAN": 14}, "largest_force_ev_per_angstrom": 0.024, "relaxed_positions_of_atoms_that_moved_over_0.15_angstrom": {"N5": [10.73, 9.82, 0.48], "N18": [8.3, 0.38, 0.95], "N27": [0.36, 7.61, 7.49], "N36": [-0.17, 5.79, 0.9], "O48": [6.88, 6.74, 8.41], "O55": [2.14, 8.22, 9.59], "O58": [10.96, 6.43, 5.52], "O62": [9.47, 10.07, 8.95], "O63": [2.41, 6.04, 7.82], "Si67": [10.41, 7.79, 6.21], "Si71": [10.7, 4.95, 4.96], "Si75": [9.63, 10.95, 10.29], "Si85": [0.77, 5.93, 7.91], "Si86": [10.84, 4.43, 0.25], "Si105": [10.38, 8.83, 9.61], "Si110": [0.93, 8.78, 8.61]}}, {"charge": "0", "unpaired_electrons": 0, "carriers": "on or beside the defect", "lowest_of_the_charges_tried_at_fermi_levels": "above 1.76 eV and below 3.19 eV", "formation_energy_in_r2scan_ev": 8.5, "bonds_of_the_added_Si": "O at 2.10, Si at 2.19, Si at 2.24 Å", "other_minima": [{"uncorrected_energy_over_this_in_hse06_ev": 0.26, "unpaired_electrons": 0}], "unpaired_electrons_tried_in_either_method": [0, 2], "starts": {"HSE06": 2, "r²SCAN": 17}, "largest_force_ev_per_angstrom": 0.023, "relaxed_positions_of_atoms_that_moved_over_0.15_angstrom": {"N23": [3.94, 10.65, 0.43], "N27": [-0.27, 7.68, 7.81], "N36": [-0.22, 5.72, 0.96], "O55": [0.73, 7.57, 9.93], "O58": [10.95, 6.5, 5.53], "O63": [2.17, 6.05, 7.95], "Si67": [10.22, 7.76, 6.24], "Si85": [1.34, 7.39, 8.31], "Si110": [1.59, 9.36, 9.23]}}, {"charge": "−1", "unpaired_electrons": 1, "carriers": "on or beside the defect", "lowest_of_the_charges_tried_at_fermi_levels": "above 3.19 eV and below 3.36 eV", "formation_energy_in_r2scan_ev": 11.0, "correction_included_in_hse06_ev": 0.16, "bonds_of_the_added_Si": "Si at 2.23, Si at 2.23, Si at 2.63 Å", "atoms_with_most_spin": [{"atom": "Si110", "spin": 0.42}, {"atom": "Si107", "spin": 0.12, "from_the_added_atom_angstrom": 2.6, "bonds": "O at 1.64, O at 1.67, N at 1.71, N at 1.73, Si at 2.63 Å"}], "unpaired_electrons_tried_in_either_method": [1], "starts": {"HSE06": 1, "r²SCAN": 20}, "largest_force_ev_per_angstrom": 0.045, "relaxed_positions_of_atoms_that_moved_over_0.15_angstrom": {"N23": [3.95, 10.66, 0.45], "N27": [-0.24, 7.72, 7.82], "O55": [0.58, 7.26, 9.98], "O58": [10.95, 6.51, 5.54], "Si67": [10.25, 7.78, 6.27], "Si85": [1.32, 7.41, 8.48], "Si100": [3.45, 8.96, 10.3], "Si107": [3.93, 10.15, 7.86], "Si110": [1.67, 9.54, 9.08]}}, {"charge": "−2", "unpaired_electrons": 0, "lowest_of_the_charges_tried_at_fermi_levels": "above 3.36 eV", "formation_energy_in_r2scan_ev": 13.68, "correction_included_in_hse06_ev": 0.71, "bonds_of_the_added_Si": "Si at 2.17, Si at 2.26, Si at 2.37 Å", "other_minima": [{"uncorrected_energy_over_this_in_hse06_ev": 0.07, "unpaired_electrons": 0}], "unpaired_electrons_tried_in_either_method": [0], "starts": {"HSE06": 2, "r²SCAN": 7}, "largest_force_ev_per_angstrom": 0.024, "relaxed_positions_of_atoms_that_moved_over_0.15_angstrom": {"N5": [10.82, 9.67, 0.44], "N10": [5.64, 10.11, 2.87], "N13": [3.37, 1.26, 2.84], "N23": [4.2, 10.6, 0.65], "N24": [2.96, 3.4, 8.38], "N27": [-0.21, 7.66, 7.75], "N36": [-0.21, 5.76, 0.96], "N37": [4.23, 8.02, 1.11], "N38": [4.17, 10.51, 4.72], "N43": [3.39, 0.71, 8.73], "O51": [5.12, 2.19, 7.08], "O53": [2.77, 1.47, 6.26], "O54": [5.31, 10.51, 7.06], "O55": [4.0, 6.6, 9.36], "O58": [10.96, 6.49, 5.49], "O61": [4.74, 5.06, 7.71], "O63": [2.07, 5.87, 7.84], "O65": [6.38, 7.88, 2.35], "Si67": [10.23, 7.74, 6.21], "Si78": [4.63, 0.53, 3.7], "Si85": [1.4, 7.3, 8.16], "Si97": [4.08, 0.71, 10.31], "Si100": [3.63, 8.0, 10.05], "Si101": [3.55, 2.02, 7.61], "Si105": [10.71, 8.6, 9.2], "Si107": [3.95, 10.15, 7.91], "Si108": [3.38, 5.21, 8.72], "Si109": [5.54, 9.1, 1.47], "Si110": [1.66, 8.96, 9.53]}}]}